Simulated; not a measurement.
{"formula": "CaPt2AuO6", "space_group": "Cmmm", "property": "orbital make-up of the electronic states", "method": {"name": "r²SCAN, with Löwdin's projections of the states", "program": "our DFT code", "known_error": "In our tests on 61 crystals, our DFT code and VASP agreed within 0.05 eV on a centre and 1 point on a share nine times in ten, but another choice of orbitals often changes a share by 10 to 60% of itself, and typically moves a centre by 0.1 eV, or by 0.3 for an early metal's d and 0.7 for a metal's p."}, "notes": ["Our DFT code projects the states on free atoms' orbitals, made orthogonal by Löwdin's method, and our own script averages over energy, so counts and shares are approximate.", "A shell's centre is the mean energy of the middle 80% of its filled states, over all its element's atoms, and its marks are the means around their 10% and 90% points. Its count includes its share of the bonds, so a formally empty shell has one too.", "What a shell has below the lowest energy that is counted, as in the 2s bands of N, O and F, is left out, so its count can be short.", "Energies are from the Fermi level, and states are counted down to −12 eV. A shell may have gaps between its marks, so its centre is a mean and needn't be a level. Weight in a distant band can pull a mark far out, and the centre too.", "Densities of states are of both spins, and are converged to about 5%, except beside narrow peaks and in dips. Those at the Fermi level are averaged over about 0.1 eV, so beside a steep edge they take in its tail.", "The rest of the states lies in shells that aren't named, such as most elements' outer s, or in no orbital, as between the atoms. Most metals' empty p shells aren't projected on, so their neighbours' counts and shares take in part of that weight.", "The empty d shell of Ca is projected on for the shares, and not for the counts.", "The d shell of Ca is wide enough to take in part of the neighbours' states, so its weight at the Fermi level can be too high.", "These states are calculated without spin–orbit coupling, which would split Au 5d and Pt 5d."], "structure": {"cell": {"a": 7.213, "b": 10.245, "c": 3.334}, "sites": [["Ca", "2a", 0, 0, 0], ["Pt", "4f", 0.25, 0.25, 0.5], ["Au", "2b", 0.5, 0, 0], ["O", "4j", 0, 0.1605, 0.5], ["O", "8p", 0.2056, 0.3661, 0]], "relaxed_in": "r²SCAN", "starting_structure": "a calculated one, made by putting other elements into a structure from the Materials Project or the Crystallography Open Database and relaxing it with the learned potential PET-OMat"}, "values": {"filled_shells": {"Pt 5d": {"electrons_per_atom": 7.8, "centre_eV": -4.48, "lower_mark_eV": -8.0, "upper_mark_eV": -1.6}, "Au 5d": {"electrons_per_atom": 8.9, "centre_eV": -5.55, "lower_mark_eV": -8.4, "upper_mark_eV": -3.1}, "O 2p": {"electrons_per_atom": 5.0, "centre_eV": -5.15, "lower_mark_eV": -8.3, "upper_mark_eV": -2.1}}, "states_at_the_fermi_level_per_eV_per_atom": 0.23, "mean_states_per_eV_per_atom_in_ranges_from_the_fermi_level": {"−1.5 to 0 eV": 0.19, "−0.3 to 0 eV": 0.19, "0 to 0.3 eV": 0.35, "0 to 1.5 eV": 0.33}, "shares_at_the_fermi_level_percent": {"Pt 5d": 42, "O 2p": 31, "Au 5d": 11, "Ca 3d": 1, "the rest": 14}, "states_at_the_fermi_level_per_eV_per_atom_of_its_element": {"Ca 3d": 0.03, "Pt 5d": 0.49, "Au 5d": 0.26, "O 2p": 0.12}}, "ground_state": {"method": "r²SCAN", "program": "our DFT code", "energy_above_hull_meV_per_atom": 58, "magnetic_order": "none"}, "notes_on_the_results": {"notes": ["Within 1.5 eV of the Fermi level the density of states, per eV and atom and averaged over about 0.1 eV, is highest (0.50) at +1.40 eV. Within 1.5 eV of the Fermi level it is lowest (0.005) at −0.70 eV."]}, "run_times": {"this_property": ["Our DFT code, r²SCAN single point with density of states, 2 runs (10 atoms, 396 k-points, 2,420-point k-mesh for the density of states): 19 to 23 s each on 16 vCPUs (AMD EPYC).", "Of these, the runs added for the analysis of the shells (methods run: r²SCAN) used 5.1 vCPU-minutes.", "Of these, the runs added for the analysis of the Fermi level (methods run: r²SCAN) used 6.1 vCPU-minutes.", "A calculation may also rest on runs that weren't added for it."]}}